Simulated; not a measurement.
{"formula": "Rb2Cu2US4", "space_group": "C2/m", "property": "magnetic ground state among collinear orders", "method": {"name": "r²SCAN", "program": "dft", "known_error": "On compounds of Ce, Yb and the actinides in our tests, it told rightly whether a magnet has a net moment or is an antiferromagnet in 29 of 41, and gave moments to 30 of 43 that have no magnetic order. Its competing phases and elements may have used any of our builds. Put on one zero, their energies agreed within 0.13 meV per atom in nine of ten, but about one magnetic run in fifty ended in another state."}, "notes": ["The moments are spins alone, and a site's is that within a sphere whose radius is about 0.4 of its atom's shortest bond.", "A label such as S1 counts that element's sites, in the structure's order.", "The values with spin–orbit coupling rest on a further run, with no atom moved and the spins started along c. All the others leave it out. A small change in an actinide's spin doesn't show that the coupling matters little.", "A partly filled 5f shell has several states in r²SCAN, and a calculation can end in one that is up to 0.1 eV per atom above the lowest, with another gap and another ranking of the magnetic orders.", "The moments on uranium are the spins alone, without the orbital moment, which opposes the spin and is usually as large or larger. The real moments on uranium, and their order, may be quite different, or they may vanish.", "r²SCAN puts the filled 5f levels of uranium too high and the empty ones too low, so the real gap may be much wider than r²SCAN's.", "With spin–orbit coupling a gap in r²SCAN is usually too narrow, so it needn't be nearer the real one than the gap without."], "caution": "Some of these results are doubtful; see the notes after them.", "values": {"magnetic_order": "antiferromagnetic", "kind_of_order_is_decided_in_this_method": false, "net_moment_μB_per_formula_unit": 0.0, "site_moments_μB": {"U": [1.95, -1.95], "S1": [0.03, -0.03]}, "with_spin_orbit": {"sizes_of_spin_moments_μB": {"U": 1.8}}, "without_it_on_the_same_k_points": {"sizes_of_spin_moments_μB": {"U": 1.95}}, "list_of_orders": [{"order": "the ground state's order (spins opposed in none of the U–U pairs at 4.00 Å, all at 7.49 Å and all at 7.81 Å)", "energy_meV_per_magnetic_atom": -0.9}, {"order": "spins opposed in none of the U–U pairs at 4.00 Å, all at 7.49 Å and none at 7.81 Å", "energy_meV_per_magnetic_atom": -0.9}, {"order": "spins opposed in none of the U–U pairs at 4.00 Å, all at 7.49 Å and half at 7.81 Å", "energy_meV_per_magnetic_atom": -0.8}, {"order": "spins opposed in none of the U–U pairs at 4.00 Å, half at 7.49 Å and none at 7.81 Å", "energy_meV_per_magnetic_atom": -0.4}, {"order": "parallel spins", "energy_meV_per_magnetic_atom": 0}, {"order": "spins opposed in all of the U–U pairs at 4.00 Å, half at 7.49 Å and none at 7.81 Å", "energy_meV_per_magnetic_atom": 16.3}]}, "structure": {"cell": {"a": 14.443, "b": 3.999, "c": 7.809, "beta": 109.32}, "sites": [["Rb", "4i", 0.1369, 0, 0.5617], ["Cu", "4i", 0.3198, 0, 0.0162], ["U", "2a", 0, 0, 0], ["S", "4i", 0.1973, 0, 0.16], ["S", "4i", 0.4774, 0, 0.2249]], "relaxed_in": "r²SCAN", "starting_structure": "a calculated one from the Alexandria database"}, "ground_state": {"method": "r²SCAN", "program": "dft", "energy_above_hull_meV_per_atom": 0}, "notes_on_the_results": {"notes": ["By their coarse meshes of k-points, the list's energies can be several meV off.", "The magnetic order is undecided, since the lowest states are too close to rank with confidence. One of them has a net moment of 2.0 μB per formula unit, and the values are for another. Spins are parallel out to 4.00 Å, and opposed in all of the U–U pairs at 7.49 Å and in all at 7.81 Å.", "This is the lowest state found from ten collinear starts. The list's distances and energies, per U, are from rougher runs with fewer k-points, on the structure relaxed from parallel spins. With the full k-points, and relaxed only where that promised a gain, this state lies 0.9 meV per U below parallel spins. Relaxing this order promised next to no gain, so its structure is the one to which the parallel start relaxed. The gap depends on the order: in r²SCAN and on the same k-points, another state, with a net moment of 2.0 μB per formula unit, has a gap that is 0.12 eV narrower. The list leaves out further states, from 0.0 up.", "A run with spin–orbit coupling can settle in several states, so it was started both afresh and from the saved density of a run without the coupling. The start from the density gives the values with the coupling, since it ended 31 meV per uranium atom below the fresh start, which had a gap of 0.58 eV. These starts can't rule out a still lower state. Each run that read the density was on the DFT code, and its time includes a repeat of the run that saved it."]}}